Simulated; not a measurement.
{"material": "amorphous Nb₀.₉Ta₀.₁O₂.₅ on GaN", "family": "amorphous insulators on GaN and silicon carbide", "design": {"channel": "GaN", "host": "Nb", "guest": "Ta", "share": 0.1, "nitrogen": 0}, "what": "one cell of amorphous Nb₀.₉Ta₀.₁O₂.₅", "formula": "Nb25Ta3O70", "method": "Quenched from the melt with the learned potential PET-MAD, which also gave the vibrations, and relaxed with its cell in r²SCAN (our DFT code). The gap with vibrations is from one snapshot, so its difference from the gap at rest is noisy. A gap is at Γ. It passes over one filled level for every 20 anions, and up to as many empty ones that are spread over fewer than ten atoms. Our DFT code is version 0.2.0, and VASP is version 6.6.1, in our patched build r10. PET-MAD gives forces in two ways, as the gradient of its energy and by a quicker direct prediction, which needn't agree with it. This cell was quenched with the gradient, and the glasses in the method's own check against measurements with the direct forces. The optical permittivity is from r²SCAN in VASP.", "check_against_measurements": {"summary": "Barriers for holes were compared with 18 photoemission values from three groups, mostly of simple oxides on GaN. A change of insulator within one group's values was 0.63 eV off, against 1.03 eV for predicting no change, but among the metal oxides alone it was hardly better than predicting no change. Barriers for electrons failed the same check (1.6 eV off, no better than no change), and oxynitrides, the interface's own dipole and the other properties are unchecked.", "properties": {"barrier for holes": {"bar": "missed, with an error in a change of 0.63 eV, where 0.5 was allowed and predicting no change gives 1.03", "least_change_taken_as_resolved": "0.65 eV"}}, "failed": {"barrier for electrons": "an error in a change of 1.63 eV, against a bar of 0.50 and 1.60 for predicting no change"}}, "known_limit": "Against 12 measured cases on GaN and SiC, ten of this method's conduction edges were within about 0.8 eV, as often high as low. MgO's was about 3 eV too low, and that of an oxide of Al and Ti 1.5 eV too high. So a change in the barrier for electrons between insulators was no better than predicting none.", "caveats": ["By our own rule, a cell is partly crystallised if its cations' strongest Bragg peak is over half a perfect crystal's. Glassy ones have 0.15 to 0.4 of it, and some lie between.", "The hybrid's gaps of these glasses can miss those of real films by about 2 eV either way. Silica's is 9.9 eV against a measured 8.9 (Afanas'ev and Stesmans, 2000), and MgO's barriers on GaN are 2.3 eV for holes and 0.1 for electrons, against a measured 1.2 and 2.8 (Supardan and colleagues, 2019)."], "quench_ps": 13.8, "partly_crystallised": false, "density_g_cm3": 3.974, "optical_permittivity_zz": 3.882, "gap_ev": {"r2scan": 3.393, "hse06": 4.401, "dielectric_dependent_pbe0": 5.233, "dielectric_dependent_pbe0_with_vibrations": 5.118}, "cations": {"Nb": {"anions_around": 5.2, "median_bond_angstrom": 1.927}, "Ta": {"anions_around": 6.0, "median_bond_angstrom": 1.986}}, "largest_force_left_ev_angstrom": 0.031, "structure_from_learned_potential": {"lattice_angstrom": [[11.893, 0.0, 0.0], [0.0, 11.893, 0.0], [0.0, 0.0, 11.893]], "sites_fractional": [["O", 0.7029, 0.1974, 0.1099], ["Nb", 0.4894, 0.5282, 0.1995], ["Nb", 0.5183, 0.0384, 0.3814], ["Nb", 0.1618, 0.3407, 0.9117], ["O", 0.4972, 0.8945, 0.4702], ["O", 0.7175, 0.0211, 0.9384], ["O", 0.713, 0.9409, 0.694], ["Nb", 0.989, 0.1002, 0.2029], ["Nb", 0.4002, 0.8484, 0.8628], ["O", 0.8595, 0.866, 0.4841], ["O", 0.429, 0.1157, 0.4833], ["O", 0.3461, 0.4977, 0.4287], ["Nb", 0.3142, 0.1881, 0.1511], ["Ta", 0.5367, 0.5016, 0.4521], ["O", 0.6984, 0.441, 0.7158], ["O", 0.3526, 0.085, 0.2879], ["O", 0.4979, 0.4048, 0.5748], ["O", 0.111, 0.6799, 0.5666], ["Nb", 0.9739, 0.1509, 0.7282], ["O", 0.9145, 0.1083, 0.0581], ["Nb", 0.8262, 0.0148, 0.4751], ["Nb", 0.8863, 0.3969, 0.2487], ["O", 0.943, 0.4019, 0.3989], ["O", 0.9406, 0.2439, 0.2403], ["O", 0.1054, 0.4771, 0.9622], ["O", 0.1249, 0.4671, 0.5895], ["O", 0.6742, 0.031, 0.4393], ["O", 0.8972, 0.3983, 0.6104], ["O", 0.8799, 0.6286, 0.5178], ["Nb", 0.6892, 0.8868, 0.8272], ["O", 0.3126, 0.7236, 0.4863], ["O", 0.3047, 0.2908, 0.2824], ["Ta", 0.9748, 0.7501, 0.5269], ["O", 0.3215, 0.5338, 0.6491], ["O", 0.0485, 0.0232, 0.771], ["O", 0.9108, 0.0543, 0.35], ["Nb", 0.9298, 0.7084, 0.8344], ["O", 0.2499, 0.8468, 0.2356], ["O", 0.0842, 0.7388, 0.833], ["O", 0.736, 0.3682, 0.257], ["O", 0.5268, 0.6128, 0.3279], ["Nb", 0.6046, 0.282, 0.199], ["O", 0.9719, 0.8139, 0.6735], ["O", 0.5217, 0.6348, 0.0938], ["O", 0.2653, 0.3644, 0.8021], ["Nb", 0.4434, 0.7752, 0.5529], ["O", 0.4604, 0.2212, 0.1236], ["O", 0.4391, 0.6986, 0.8909], ["Nb", 0.3711, 0.387, 0.6712], ["O", 0.251, 0.9026, 0.8471], ["O", 0.1346, 0.1325, 0.1938], ["O", 0.3111, 0.046, 0.076], ["O", 0.8476, 0.8342, 0.865], ["O", 0.4822, 0.3745, 0.7984], ["O", 0.5316, 0.4013, 0.3234], ["O", 0.641, 0.7366, 0.798], ["O", 0.6906, 0.2783, 0.9096], ["O", 0.1836, 0.0978, 0.4519], ["Nb", 0.224, 0.4437, 0.2954], ["O", 0.1601, 0.3249, 0.4127], ["O", 0.309, 0.2776, 0.5788], ["O", 0.1899, 0.8858, 0.6201], ["O", 0.9206, 0.4005, 0.0823], ["O", 0.9158, 0.5537, 0.2206], ["Nb", 0.1223, 0.8797, 0.747], ["Nb", 0.2326, 0.5848, 0.5182], ["Nb", 0.591, 0.6792, 0.9489], ["O", 0.527, 0.6447, 0.5468], ["O", 0.237, 0.2721, 0.0332], ["Nb", 0.6277, 0.4029, 0.8472], ["O", 0.9232, 0.6245, 0.9709], ["O", 0.5752, 0.1718, 0.3088], ["Nb", 0.0443, 0.361, 0.5184], ["O", 0.6924, 0.4956, 0.4908], ["Nb", 0.783, 0.1496, 0.974], ["O", 0.0795, 0.6833, 0.1395], ["Nb", 0.2895, 0.191, 0.4296], ["O", 0.0404, 0.7838, 0.3785], ["O", 0.3995, 0.8518, 0.0384], ["Nb", 0.095, 0.8047, 0.2343], ["O", 0.3335, 0.5096, 0.1945], ["O", 0.0498, 0.235, 0.6125], ["O", 0.6633, 0.7958, 0.0035], ["O", 0.4102, 0.8151, 0.6992], ["O", 0.1137, 0.4458, 0.1897], ["O", 0.1494, 0.5562, 0.3807], ["O", 0.524, 0.9381, 0.8537], ["O", 0.0587, 0.2506, 0.8395], ["O", 0.5594, 0.4113, 0.111], ["O", 0.8552, 0.1719, 0.826], ["Nb", 0.368, 0.9293, 0.1658], ["Ta", 0.002, 0.5381, 0.0822], ["Nb", 0.8022, 0.5133, 0.6101], ["O", 0.0172, 0.9261, 0.1828], ["O", 0.6588, 0.5318, 0.931], ["O", 0.8584, 0.6077, 0.7351], ["O", 0.8835, 0.0922, 0.6017], ["O", 0.503, 0.9407, 0.2475]]}, "structure_after_r2scan": {"lattice_angstrom": [[11.956, -0.179, -0.343], [-0.179, 12.211, -0.137], [-0.343, -0.137, 11.42]], "sites_fractional": [["O", 0.6973, 0.1918, 0.1114], ["Nb", 0.4768, 0.506, 0.179], ["Nb", 0.5211, 0.039, 0.377], ["Nb", 0.1771, 0.3594, 0.9162], ["O", 0.4835, 0.8887, 0.4402], ["O", 0.7094, 0.0313, 0.9241], ["O", 0.709, 0.9305, 0.6874], ["Nb", 0.991, 0.1008, 0.2042], ["Nb", 0.3945, 0.8429, 0.8394], ["O", 0.881, 0.8691, 0.4856], ["O", 0.4426, 0.1068, 0.4932], ["O", 0.3301, 0.4993, 0.4185], ["Nb", 0.3083, 0.1823, 0.1515], ["Ta", 0.5555, 0.5089, 0.4464], ["O", 0.7304, 0.4253, 0.7065], ["O", 0.356, 0.08, 0.2904], ["O", 0.4935, 0.4303, 0.5656], ["O", 0.1187, 0.6691, 0.5945], ["Nb", 0.9762, 0.1606, 0.7369], ["O", 0.9095, 0.1042, 0.0557], ["Nb", 0.8314, 0.009, 0.4727], ["Nb", 0.8911, 0.3907, 0.2505], ["O", 0.9386, 0.3848, 0.4128], ["O", 0.9548, 0.2451, 0.2353], ["O", 0.1099, 0.4842, 0.9691], ["O", 0.1916, 0.4379, 0.6153], ["O", 0.6781, 0.0164, 0.4335], ["O", 0.9559, 0.4544, 0.6327], ["O", 0.8938, 0.6445, 0.5229], ["Nb", 0.6733, 0.8869, 0.8233], ["O", 0.3028, 0.7143, 0.4616], ["O", 0.3047, 0.2777, 0.2941], ["Ta", 0.9972, 0.7637, 0.5356], ["O", 0.3493, 0.564, 0.65], ["O", 0.0435, 0.0328, 0.7938], ["O", 0.9087, 0.0595, 0.3486], ["Nb", 0.9132, 0.7257, 0.8575], ["O", 0.2531, 0.8522, 0.2304], ["O", 0.0581, 0.793, 0.8913], ["O", 0.7416, 0.3625, 0.2579], ["O", 0.5232, 0.6004, 0.3055], ["Nb", 0.6026, 0.2803, 0.2016], ["O", 0.9583, 0.7924, 0.702], ["O", 0.4832, 0.6027, 0.0576], ["O", 0.2903, 0.3911, 0.8213], ["Nb", 0.4397, 0.7704, 0.524], ["O", 0.4541, 0.2175, 0.128], ["O", 0.4195, 0.6976, 0.8639], ["Nb", 0.3673, 0.4063, 0.6678], ["O", 0.246, 0.8959, 0.8149], ["O", 0.1384, 0.1281, 0.1941], ["O", 0.3029, 0.0462, 0.0642], ["O", 0.8206, 0.8334, 0.8951], ["O", 0.4955, 0.3845, 0.7834], ["O", 0.535, 0.3966, 0.3185], ["O", 0.6185, 0.7415, 0.7899], ["O", 0.6954, 0.2839, 0.9088], ["O", 0.196, 0.0868, 0.47], ["Nb", 0.2241, 0.4215, 0.3129], ["O", 0.1609, 0.3036, 0.4208], ["O", 0.3318, 0.2757, 0.5847], ["O", 0.1065, 0.8863, 0.6032], ["O", 0.9179, 0.399, 0.0764], ["O", 0.9199, 0.5441, 0.2316], ["Nb", 0.0944, 0.8909, 0.7629], ["Nb", 0.2313, 0.5852, 0.5323], ["Nb", 0.5721, 0.6687, 0.9365], ["O", 0.5364, 0.654, 0.5257], ["O", 0.2353, 0.2786, 0.0408], ["Nb", 0.6448, 0.4051, 0.8325], ["O", 0.921, 0.6186, 0.9751], ["O", 0.5788, 0.1743, 0.3172], ["Nb", 0.0613, 0.3711, 0.5262], ["O", 0.7082, 0.5054, 0.4871], ["Nb", 0.7759, 0.156, 0.975], ["O", 0.0763, 0.684, 0.1438], ["Nb", 0.3005, 0.1779, 0.4413], ["O", 0.0599, 0.7733, 0.3826], ["O", 0.3841, 0.8517, 0.0197], ["Nb", 0.0992, 0.8098, 0.2332], ["O", 0.3277, 0.4666, 0.1878], ["O", 0.032, 0.2457, 0.6091], ["O", 0.6356, 0.7773, 0.018], ["O", 0.4043, 0.8231, 0.6689], ["O", 0.1095, 0.4477, 0.2015], ["O", 0.1239, 0.509, 0.4213], ["O", 0.5166, 0.9376, 0.8472], ["O", 0.0776, 0.263, 0.8347], ["O", 0.5618, 0.3986, 0.0981], ["O", 0.8624, 0.1874, 0.829], ["Nb", 0.3651, 0.9319, 0.1513], ["Ta", 0.003, 0.5336, 0.0895], ["Nb", 0.8279, 0.5296, 0.6147], ["O", 0.0177, 0.9271, 0.1884], ["O", 0.6615, 0.5386, 0.9159], ["O", 0.8325, 0.6247, 0.745], ["O", 0.8842, 0.0874, 0.6077], ["O", 0.5075, 0.9568, 0.2234]]}, "run_times": ["r²SCAN and HSE06 on the channel's crystal in our DFT code (4 atoms): 11 s on 16 vCPUs (Intel Xeon).", "melt and quench of the insulator on the channel with PET-MAD, 10 runs (282 atoms): 625 to 2,022 s each on 16 vCPUs (AMD EPYC, Intel Xeon).", "r²SCAN relaxation of the stack in our DFT code, 10 runs (372 atoms): 559 to 1,070 s each on 16 vCPUs (AMD EPYC, Intel Xeon).", "melt, quench and vibrations of the glass with PET-MAD, on its energy's gradient, 6 runs (98 atoms): 2,142 to 3,237 s each on 4 vCPUs (AMD EPYC, Intel Xeon).", "r²SCAN relaxation of the glass in our DFT code, 6 runs (98 atoms): 207 to 795 s each on 16 vCPUs (AMD EPYC, Intel Xeon).", "levels of the glass in our DFT code, once with HSE06 and twice with dielectric-dependent PBE0, 6 runs (98 atoms): 240 to 458 s each on 16 vCPUs (AMD EPYC, Intel Xeon)."]}